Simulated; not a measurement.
{"formula": "Rb3TcH8", "space_group": "I-42m", "property": "effective masses", "method": {"name": "r²SCAN without spin–orbit coupling or phonons, as the bare bands' conductivity masses, averaged over each edge's carriers at 300 K", "program": "The DFT code and BoltzTraP2 26.3.1", "known_error": "We have no test on bands as narrow as its holes', whose masses depend strongly on the functional, and whose real carriers often hop as small polarons, while in our tests the electrons' masses of 12 semiconductors were 8% off HSE06's."}, "notes": ["A carrier's mass is the harmonic mean over directions.", "The distance to the next band is the least at one k-point, among the states within 0.1 eV of the edge.", "Coordinates of k are in the reciprocal axes of the conventional cell.", "The remaining notes are on the crystal's structure and ground state.", "The gap in r²SCAN is typically 20 to 30% too narrow, by our tests."], "values": {"electron_mass_mₑ": 1.7, "electron_masses_by_direction_mₑ": {"in the ab plane": 2.5, "along c": 1.0}, "electron_density_of_states_mass_mₑ": 1.8, "effective_density_of_conduction_states_at_300_K_per_cm3": 6.1e+19, "conduction_bottom_at": "zone-boundary point k = (0, 0, 1)", "distance_to_the_next_conduction_band_eV": 0.72, "hole_mass_mₑ": 19, "hole_masses_by_direction_mₑ": {"in the ab plane": 19, "along c": 18}, "hole_density_of_states_mass_mₑ": 24, "effective_density_of_valence_states_at_300_K_per_cm3": 2.9e+21, "valence_top_at": "Γ", "distance_to_the_next_valence_band_eV": 2.32}, "structure": {"cell": {"a": 6.54, "c": 8.301}, "sites": [["Rb", "2a", 0, 0, 0], ["Rb", "4d", 0, 0.5, 0.25], ["Tc", "2b", 0, 0, 0.5], ["H", "8i", 0.1033, 0.1033, 0.3334], ["H", "8i", 0.1819, 0.1819, 0.5501]], "relaxed_in": "r²SCAN", "starting_structure": "a calculated one from the Alexandria database"}, "ground_state": {"method": "r²SCAN", "program": "dft", "energy_above_hull_meV_per_atom": 0, "magnetic_order": "none"}, "run_times": {"this_property": ["r²SCAN single point with band energies (12 atoms, 75 k-points, bands at 40 k-points): 10 s on 4 vCPUs (Intel Xeon).", "r²SCAN single point with band energies, 4 runs (12 atoms, 75 k-points): from 9 s (bands at 320 k-points) to 18 s (bands at 123 k-points) on 16 vCPUs, summing to 48 s.", "BoltzTraP2, band interpolation and Boltzmann transport (12 atoms, 3 bands, 340 irreducible k-points): 4 s on 4 vCPUs (Intel Xeon).", "Together these used 14 vCPU-minutes."]}}